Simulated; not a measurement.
{"formula": "PbSe3", "space_group": "P2_1/m", "property": "electric field gradients and quadrupole couplings", "method": {"name": "r²SCAN+rVV10", "program": "dft", "known_error": "In our tests on 74 crystals, 83 quadrupole couplings of various elements lay typically 10% from the measured ones, and within 25% four times in five, though small ones can be far off."}, "notes": ["The gradients are for atoms at rest. Vzz is the tensor's principal value of largest size. A site's number counts its element's sites in the structure's order.", "Spin–orbit coupling is left out, which can move the gradients at and beside Pb. In our tests it moved some heavy elements' by next to nothing, and Bi's in Bi₂Se₃ by over half.", "We haven't compared a gradient at Pb with measurement, so the known error doesn't cover it.", "The remaining notes are on the crystal's structure and ground state.", "Without spin–orbit coupling, the gap in r²SCAN+rVV10 of a compound of Pb, Bi or Po can be far wider than the real one, as it is in PbTe and Bi₂Te₃."], "caution": "The crystal's structure or ground state is in some doubt; see the notes after the results.", "values": {"sites": {"Pb": {"Vzz_1e21_V_per_m2": 7.02, "asymmetry": 0.43, "Vzz_axis": "towards a neighbouring Se"}, "Se1": {"Vzz_1e21_V_per_m2": -2.04, "asymmetry": 0.11}, "Se2": {"Vzz_1e21_V_per_m2": 25.2, "asymmetry": 0.01}, "Se3": {"Vzz_1e21_V_per_m2": 23.8, "asymmetry": 0.04}}}, "structure": {"cell": {"a": 6.066, "b": 4.195, "c": 9.632, "beta": 105.53}, "sites": [["Pb", "2e", 0.2191, 0.25, 0.4126], ["Se", "2e", 0.6929, 0.25, 0.3772], ["Se", "2e", 0.7371, 0.25, -0.0548], ["Se", "2e", 1.0277, 0.25, 0.8506]], "relaxed_in": "r²SCAN+rVV10", "starting_structure": "a calculated one from the Alexandria database"}, "ground_state": {"method": "r²SCAN+rVV10", "program": "dft", "energy_above_hull_meV_per_atom": 93, "magnetic_order": "none"}, "notes_on_the_results": {"notes": ["By Löwdin's projections, Pb's p orbital along the axis of Vzz holds 0.56 electrons, and the two across it 0.57 each on average. These counts move charge from anions to cations, so they compare only between sites with like neighbours, and to about 0.03 electron. In our tests an imbalance of under 0.2 electron followed the gradient poorly.", "The remaining notes are on the crystal's structure and ground state.", "The crystal's relaxation moved far from the starting structure."]}, "run_times": {"this_property": ["r²SCAN+rVV10 single point with electric field gradients (8 atoms, 168 k-points): 20 s on 4 vCPUs (AMD EPYC).", "r²SCAN+rVV10 single point (8 atoms, 168 k-points): 28 s on 4 vCPUs (AMD EPYC).", "Together these used 3.2 vCPU-minutes."]}}